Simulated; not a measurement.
{"formula": "YCuS2", "space_group": "R-3m", "property": "spin–orbit splittings at the band edges", "method": {"name": "r²SCAN with spin–orbit coupling", "program": "dft", "known_error": "In our tests on 11 semiconductors with no atom heavier than tellurium, r²SCAN's split-off energies were typically 5% under the measured ones (in Carrier and Wei, arXiv:cond-mat/0403409), while its gaps are usually too narrow, and its spin splittings have had only one test against measurement (Sakano et al., arXiv:1205.3005)."}, "notes": ["The bands, and so the gap, were made self-consistent with spin–orbit coupling, with no atom moved.", "The crystal has an inversion, which with time reversal keeps every level twofold, so no band's spins are split.", "Coordinates of k are in the reciprocal axes of the conventional cell.", "The remaining notes are on the crystal's structure and ground state.", "r²SCAN+rVV10 puts Cu's and Ag's filled d levels too high, so such a compound's gap is typically 0.6 to 1.1 eV too narrow, and can close."], "caution": "The crystal's structure or ground state is in some doubt; see the notes after the results.", "values": {"r²SCAN_gap_without_the_coupling_eV": 2.07, "r²SCAN_gap_with_the_coupling_eV": 2.01, "valence_top_at": "zone-boundary point k = (0, 0, 1.5)", "conduction_bottom_at": "near k = (0.42, 0, 1.17)", "valence_spin_splitting_meV": 0, "valence_spin_splitting_coefficient_α_eV_Å": 0, "conduction_spin_splitting_meV": 0, "conduction_spin_splitting_coefficient_α_eV_Å": 0}, "structure": {"cell": {"a": 4.056, "c": 21.145}, "sites": [["Y", "3a", 0, 0, 0], ["Cu", "3b", 0, 0, 0.5], ["S", "6c", 0, 0, 0.4002]], "relaxed_in": "r²SCAN+rVV10", "starting_structure": "a calculated one from the Alexandria database"}, "ground_state": {"method": "r²SCAN+rVV10", "program": "dft", "energy_above_hull_meV_per_atom": 137, "magnetic_order": "none"}, "notes_on_the_results": {"notes": ["Without the coupling, neither edge is a threefold level that lies clear of the other bands, so no split-off energy is given.", "The remaining notes are on the crystal's structure and ground state.", "The crystal lies 137 meV per atom above another structure of this formula, one built by analogy with a form of TbCuS₂, in space group P2_1/c.", "Another structure of this formula, one from the Materials Project in space group Pnma, lies 118 meV per atom below the crystal."]}, "run_times": {"this_property": ["r²SCAN single point, 2 runs (4 atoms): 5 s (108 k-points) and 7 s (400 k-points) on 4 vCPUs (Intel Xeon).", "r²SCAN single point with band energies, 3 runs (4 atoms, 108 k-points): from 4 s (bands at 28 k-points) to 10 s (bands at 68 k-points) on 4 vCPUs (Intel Xeon), summing to 19 s.", "r²SCAN+SOC single point with band energies (4 atoms, 108 k-points, with a search for the band edges over many further k-points): 6 s on 16 vCPUs (Intel Xeon).", "Together these used 3.7 vCPU-minutes."]}}